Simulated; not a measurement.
{"formula": "Cs3PdF5", "space_group": "P4/mbm", "property": "effective masses", "method": {"name": "r²SCAN without spin–orbit coupling or phonons, as the bare bands' conductivity masses, averaged over each edge's carriers at 300 K", "program": "The DFT code and BoltzTraP2 26.3.1"}, "notes": ["A carrier's mass is the harmonic mean over directions.", "The distance to the next band is the least at one k-point, among the states within 0.1 eV of the edge.", "A density-of-states mass gives the effective density of states at 300 K, and can lie under the conductivity mass where a band isn't parabolic.", "Values are capped at 50 mₑ. A heavier mass is only rough, and the interpolation's noise can make it far too light.", "The remaining notes are on the crystal's structure and ground state.", "In our tests on compounds of Rh, Ir, Pd, Pt or Au with oxygen or a halogen, the gap in r²SCAN was typically 30 to 50% narrower than HSE06's, which may itself be too wide."], "caution": "Some of these results are doubtful; see the notes after them.", "values": {"electron_mass_mₑ": "over 50", "electron_masses_by_direction_mₑ": {"in the ab plane": "over 50", "along c": "over 50"}, "electron_density_of_states_mass_mₑ": 43, "effective_density_of_conduction_states_at_300_K_per_cm3": 7.1e+21, "conduction_bottom_at": "R", "distance_to_the_next_conduction_band_eV": 0.0, "hole_mass_mₑ": "over 50", "hole_masses_by_direction_mₑ": {"in the ab plane": "over 50", "along c": "over 50"}, "hole_density_of_states_mass_mₑ": 45, "effective_density_of_valence_states_at_300_K_per_cm3": 7.6e+21, "valence_top_at": "Γ", "distance_to_the_next_valence_band_eV": 0.0}, "structure": {"cell": {"a": 7.87, "c": 6.658}, "sites": [["Cs", "2a", 0, 0, 0], ["Cs", "4h", 0.1762, 0.6762, 0.5], ["Pd", "2d", 0, 0.5, 0], ["F", "2b", 0, 0, 0.5], ["F", "8k", 0.3727, 0.8727, 0.2045]], "relaxed_in": "r²SCAN", "starting_structure": "a calculated one from the Materials Project"}, "ground_state": {"method": "r²SCAN", "program": "dft", "energy_above_hull_meV_per_atom": 0, "magnetic_order": "none"}, "notes_on_the_results": {"notes": ["The conduction band comes within 0.02 eV of its bottom at Γ too.", "Electrons, whose edge lies at R: 160 mₑ in the ab plane and 980 along c, with a harmonic mean of 230. Their band comes within 0.02 eV of that edge at Γ, where the gap counts as direct. Their density-of-states mass, with all bands and valleys, is 43.0 mₑ. Two bands meet at the edge, to within 5 meV.", "Holes, whose edge lies at Γ: 96 mₑ in the ab plane and 150 along c, with a harmonic mean of 110. Their density-of-states mass, with all bands and valleys, is 45.0 mₑ. Two bands meet at the edge, to within 5 meV.", "HSE06 puts the valence top at A, so the holes' masses may differ from these.", "With spin–orbit coupling the valence top is at M, so the holes' masses may differ from these.", "The interpolation failed our checks on a uniform k-mesh of 128 points, so these masses are from one of 360, with any finer points near the band edges.", "A check of the slopes at some points suggests that the interpolation makes the holes about 12% too heavy."], "on_the_method": {"known_error": "We have no test on bands as narrow as its electrons' and holes', whose masses depend strongly on the functional, and whose real carriers often hop as small polarons."}}, "run_times": {"this_property": ["r²SCAN single point with band energies, 3 runs (18 atoms, 24 k-points): from 9 s (bands at 1 k-point) to 24 s (bands at 24 k-points) on 4 vCPUs, summing to 44 s.", "r²SCAN single point with band energies, 8 runs (18 atoms, 24 k-points): from 6 s (bands at 31 k-points) to 39 s (bands at 155 k-points) on 16 vCPUs, summing to 2.6 min.", "BoltzTraP2, band interpolation and Boltzmann transport, 2 runs (18 atoms, 10 bands): 5 s (194 irreducible k-points) and 6 s (28 irreducible k-points) on 4 vCPUs (AMD EPYC).", "Together these used 45 vCPU-minutes."]}}